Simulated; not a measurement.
{"fragment": "CHCHC", "formula": "C3H2", "covered_by": "O*, 6 in the cell, or 5.6 a nm²", "face": "Rh(211)", "about": "Part of a network of reactions for the thermal atomic layer deposition of Rh on itself. The slab was cut from the crystal at rev-vdW-DF2's lattice (a = 3.811 Å), and is 8.4 Å thick, with its lowest 50% of atoms held. It has (111) terraces three atoms wide, between (100) steps. In rev-vdW-DF2's tests of this slab with Cl, CO and an adatom, a finer k-mesh than the energies' moved an energy of adsorption by up to 0.02 eV (1.3%), a wider cell (where the site was the same) by 0.006 eV (0.4%), and more held layers by 0.03 eV (1.7%), where the percentages are of those energies' mean size. The clean slab has no moment in rev-vdW-DF2, but r²SCAN+rVV10 has a magnetic state that is 2 meV an atom lower, which isn't used.", "method": "Plane-wave PAW DFT in our DFT code. rev-vdW-DF2 made the structures and vibrations, from starts that learned potentials proposed, and r²SCAN+rVV10, optB88-vdW and RPBE are single points on those structures. optB88-vdW is close kin to rev-vdW-DF2, so their agreement shows little. RPBE has no dispersion, so it binds large fragments too weakly, to the slab and to each other. A star marks what is adsorbed. Energies are electronic, with no zero-point energy unless they say so. PET-MAD ran with D3 dispersion. The slab is Rh72, with its lowest 36 atoms held, in a cell of 1.07 nm² by 25 Å, with a dipole correction. Its k-mesh is 2×2 shifted for structures and 3×3 for energies, which are extrapolated from a Gaussian smearing of 0.2 eV. Each energy had a search for lower electronic states. rev-vdW-DF2's also tested for a magnet, and the other methods have spin only where it found one. In a bond or a structure the slab's atoms are marked (s) and the layer's (l), and z is from the slab's highest atom under the layer alone. Atoms count as bonded within 1.22 times the sum of their covalent radii plus 0.1 Å, and hollows of different stacking aren't told apart. Wavenumbers are with the slab held still, so by the reduced mass the stretch of a bond to one of its atoms is too low, by up to about half where that atom is much the lighter. The layer is held still too, so the stretch of a heavy atom's bond to one of its light atoms can be several times too low. The layer's copies are spectators, and whatever the equation names is added to them. Every structure has that same count, which stay whole on the slab but are arranged anew, and its energy is taken against the layer alone, as its own search arranged it, which needn't be the lowest way. What is added can squeeze the spectators into the rest of a small cell, which can cost more than on a wide face at this coverage. Only a metal atom that is added, bare or in a complex, may bond to spectators, and not if one of its ligands is their like. Any other bond to one counts as another species, and so as another step. Whether such a layer would form, or last at a process's temperature, isn't tested here.", "the_layer_alone_in_rev-vdW-DF2": {"copies_by_their_bonds": {"O to 3 Rh": 6}}, "known_errors": ["Against 9 binding energies of H, O and small molecules on Ru, Rh and Ir, derived from measurements, the mean absolute error was 0.33 eV (29% of the mean size) in rev-vdW-DF2, 0.49 (43%) in r²SCAN+rVV10, 0.33 (29%) in optB88-vdW and 0.29 (25%) in RPBE. In rev-vdW-DF2, all of them were too strong. RPBE's error is mostly that of NH₃ and two alkanes, which it binds too weakly or not at all. In rev-vdW-DF2, 7 differences between them of over 0.2 eV (0.61 on average) were 25% off, and 100% had the right sign. So rev-vdW-DF2 missed our pass mark (0.2 eV and 25%, with differences under 50% off and 85% right in sign). Trends between faces are barely tested. No measured case had a halogen, a precursor or a large ligand, or was on Mo or a compound.", "That check is of clean faces. Among spectators only two values were checked, water's binding among O on Ru and CO's barrier to burning among O on Rh (with 0.44 of a layer, against the measured 0.5), and the mean absolute error was 0.18 eV (20% of the mean size) in rev-vdW-DF2, 0.33 (37%) in r²SCAN+rVV10, 0.18 (21%) in optB88-vdW and 0.27 (30%) in RPBE. These are too few for a pass.", "A lower arrangement may exist. A fragment that is no step's reactant has seldom had such a start.", "Of 161 random states and tops on covered faces, a search twice as long from another seed found one lower by over 0.1 eV for 29 (18%), by 1.12 eV at most, and only a higher one for 25. It found one for 1 of the 2 that had none.", "In 14 random cases with no spin in the narrower cells, VASP's r²SCAN+rVV10 gave the saddles' heights over their two ends within 0.008 eV of this program's on average (1.0% of their mean size), and 0.04 eV at worst."], "search": "The learned potential PET-MAD relaxed 68 starts, and then 32 changes to the lowest. Some were set aside, as it bonded to a spectator (4 starts); it broke up (1 start). Another learned potential relaxed the lowest again. DFT relaxed 5 of the proposed structures.", "reaction": "3 CH4(g) → CHCHC* + 5 H2(g)", "its_energy_eV": {"covered": {"rev-vdW-DF2": 3.16, "r²SCAN+rVV10": 3.45, "optB88-vdW": 3.28, "RPBE": 4.36, "range": "1.20 eV, 34% of their mean size (0.29 eV without RPBE)", "signs": "agree"}, "clean": {"rev-vdW-DF2": 2.39, "r²SCAN+rVV10": 2.59, "optB88-vdW": 2.5, "RPBE": 3.52}}, "rise_from_the_clean_face_eV": {"rev-vdW-DF2": 0.78, "r²SCAN+rVV10": 0.86, "optB88-vdW": 0.79, "RPBE": 0.84, "range": "0.08 eV, 10% of their mean size (0.08 eV without RPBE)", "signs": "agree"}, "in_rev-vdW-DF2": {"bonded": "C to 3 Rh; C to 1 Rh; C to 2 Rh", "bonded_on_the_clean_face": "C to 3 Rh; C to 1 Rh; C to 2 Rh", "bonds_to_the_slab_Å": {"C1–Rh(s)": [1.96, 1.97, 2.03], "C2–Rh(s)": [2.32], "C4–Rh(s)": [2.0, 2.07]}, "own_bonds_Å": {"C1–C2": 1.44, "C2–H3": 1.1, "C2–C4": 1.41, "C4–H5": 1.1}, "bader_charge_e": -0.33, "bader_charges_e": {"C1": -0.28, "C2": -0.04, "H3": 0.08, "C4": -0.17, "H5": 0.08}, "work_function_eV": {"the_layer_alone": 5.67, "with_it": 5.29}, "wavenumbers_cm-1": "256 296 369 401 499 557 669 759 852 999 1133 1194 1329 3013 3034", "to_the_nearest_spectators_Å": ["C1–O(l) 2.82", "C4–O(l) 2.88", "C4–O(l) 3.07"], "structure_Å": "C1 0.00 0.00 -0.11; C2 -0.69 -0.29 1.12; H3 -0.82 0.53 1.83; C4 -1.12 -1.61 1.40; H5 -1.45 -1.92 2.40; Rh(s) -1.14 0.52 -1.62; Rh(s) 0.94 -1.28 -1.38; Rh(s) 1.29 1.33 -0.78; Rh(s) -2.54 -1.11 -0.02; Rh(s) -0.56 -2.99 0.07; O(l) 2.62 0.75 0.64; O(l) 1.37 -2.52 0.27; O(l) -1.75 -4.50 0.60"}, "run_times": ["a search for a fragment's layers with the learned potential PET-MAD (97 atoms): 5,657 s on 16 vCPUs (AMD EPYC).", "anneals by molecular dynamics, and relaxations with a learned potential, and not DFT (78 atoms): 107 s on one shared H100.", "relaxations with a learned potential, and not DFT, 2 runs (78 to 83 atoms): 1 to 2 s each on one shared H100.", "rev-vdW-DF2 relaxation of a slab in our DFT code, 9 runs (78 to 83 atoms): 67 to 300 s each on 16 vCPUs (AMD EPYC, Intel Xeon).", "rev-vdW-DF2 single point on a slab in our DFT code, with a search for lower electronic states, 3 runs (78 to 83 atoms): 56 to 576 s each on 16 vCPUs (AMD EPYC, Intel Xeon).", "a search for a fragment's poses with the learned potential PET-MAD (77 atoms): 354 s on 16 vCPUs (AMD EPYC).", "a search for a fragment's poses among spectators with the learned potential PET-MAD (83 atoms): 444 s on 16 vCPUs (Intel Xeon).", "r²SCAN+rVV10 single point on a slab in our DFT code, with a search for lower electronic states, 2 runs (78 to 83 atoms): 267 to 440 s each on 16 vCPUs (AMD EPYC, Intel Xeon).", "optB88-vdW single point on a slab in our DFT code, with a search for lower electronic states, 2 runs (78 to 83 atoms): 75 to 135 s each on 16 vCPUs (AMD EPYC, Intel Xeon).", "RPBE single point on a slab in our DFT code, with a search for lower electronic states, 2 runs (78 to 83 atoms): 59 to 69 s each on 16 vCPUs (AMD EPYC).", "rev-vdW-DF2 force constants of an adsorbate by finite differences in our DFT code (83 atoms): 1,227 s on 16 vCPUs (Intel Xeon)."]}